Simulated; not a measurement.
{"formula": "Y5Ir4Si10", "space_group": "P4/mbm", "property": "vacancy", "of": {"defect": "Si vacancy", "charge": 0}, "method": {"name": "r²SCAN supercell, relaxed in a fixed cell", "program": "dft", "known_error": "In 25 pure metals the vacancy's energy was 0.3 eV from the measured one on average and up to 1.1 eV off; no alloy or metallic compound was checked, and of magnetic compounds only two oxides, whose O vacancies were 0.3 and 0.9 eV too high."}, "notes": ["An element's sites are numbered in the order in which the structure lists them.", "The values leave out spin–orbit coupling."], "structure": {"cell": {"a": 12.61, "c": 4.264}, "sites": [["Y", "2a", 0, 0, 0], ["Y", "4h", 0.1144, 0.6144, 0.5], ["Y", "4h", 0.3248, 0.8248, 0.5], ["Ir", "8i", 0.02, 0.2442, 0], ["Si", "4g", 0.4333, 0.9333, 0], ["Si", "8i", 0.1637, 0.7986, 0], ["Si", "8j", 0.0021, 0.1576, 0.5]], "relaxed_in": "r²SCAN", "starting_structure": "a calculated one from the Materials Project"}, "values": {"formation_energy_with_its_atom_put_in_its_element_eV": null, "element_as": null, "change_of_net_moment_muB": null}, "ground_state": {"method": "r²SCAN", "program": "dft", "energy_above_hull_meV_per_atom": 26, "magnetic_order": "none"}, "notes_on_the_results": {"notes": ["Its energy isn't settled. Of the 51 atoms over 5.0 Å away, it moves 4 by more than the 0.5 Å that is allowed. The largest such move is Si's 0.64 Å, so the supercell may be too small for it, or the crystal unstable. The crystal itself has a lower form, into which the defect lets it relax. With the atom put back, the supercell of 76 atoms relaxes to 8 meV per atom under the crystal, or 0.59 eV in all. There Si has moved furthest, by 0.55 Å, and to within 0.1 Å the space group is Ama2. In a metal, so small a gain may come from the sampling of k-points. In a supercell of 76 atoms that repeats every 8.5 Å, the calculation gave 1.48 eV for the vacancy on Si3, against Si (space group Fd-3m). The vacancy is set against the supercell relaxed without it, which lies 0.59 eV under the undistorted crystal. A lone vacancy's energy in this crystal may be very different, so nothing here counts as a value. A learned potential (PET-OMat) gave DFT its first guess."]}, "run_times": {"this_property": ["The learned potential PET-OMat, relaxations of a supercell with a vacancy (75 atoms, 3 defect positions): 95 s on 16 vCPUs (AMD EPYC).", "r²SCAN relaxation in a fixed cell, 7 runs (16 k-points): from 1.7 min (75 atoms, 9 steps) to 3.8 min (75 atoms, 12 steps) on 16 vCPUs (Intel Xeon), summing to 19 min.", "r²SCAN single point, 17 runs: from 41 s (38 atoms, 350 k-points) to 7.1 min (75 atoms, 175 k-points) on 16 vCPUs, summing to 40 min.", "r²SCAN single point (38 atoms, 32 k-points): 30 s on 4 vCPUs (Intel Xeon).", "Together these used 16 vCPU-hours.", "Its runs, timed or not, include those on the perfect crystal, but not any shared ones behind its element's energy."]}}